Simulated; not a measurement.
{"formula": "AgInS2", "space_group": "R-3m", "property": "spin–orbit splittings at the band edges", "method": {"name": "r²SCAN with spin–orbit coupling", "program": "dft", "known_error": "In our tests on 11 semiconductors with no atom heavier than tellurium, r²SCAN's split-off energies were typically 5% under the measured ones (in Carrier and Wei, arXiv:cond-mat/0403409), while its gaps are usually too narrow, and its spin splittings have had only one test against measurement (Sakano et al., arXiv:1205.3005)."}, "notes": ["The bands, and so the gap, were made self-consistent with spin–orbit coupling, with no atom moved.", "The crystal has an inversion, which with time reversal keeps every level twofold, so no band's spins are split.", "Coordinates of k are in the reciprocal axes of the conventional cell.", "The remaining notes are on the crystal's structure and ground state.", "The measured crystal that matches it was made under high pressure, and may be only metastable at normal pressure.", "A real form can lie above another if it is made at high pressure or temperature. DFT can also misrank two forms, as r²SCAN puts rutile above anatase, and hcp Co above bcc.", "r²SCAN puts Cu's and Ag's filled d levels too high, so such a compound's gap is typically 0.6 to 1.1 eV too narrow, and can close."], "structure": {"cell": {"a": 3.787, "c": 19.266}, "sites": [["Ag", "3a", 0, 0, 0], ["In", "3b", 0, 0, 0.5], ["S", "6c", 0, 0, 0.2442]], "relaxed_in": "r²SCAN", "starting_structure": "a calculated one from the Materials Project"}, "values": {"r²SCAN_gap_without_the_coupling_eV": 0.4, "r²SCAN_gap_with_the_coupling_eV": 0.4, "valence_top_at": "near k = (0.17, 0.27, 0.2)", "conduction_bottom_at": "zone-boundary point k = (0, 0.5, 1)", "valence_spin_splitting_meV": 0, "valence_spin_splitting_coefficient_α_eV_Å": 0, "conduction_spin_splitting_meV": 0, "conduction_spin_splitting_coefficient_α_eV_Å": 0}, "measured": ["Measured on AgInS2 (chalcopyrite, I-42d): band gap 1.88 eV (300 K, direct).", "Measured on AgInS2 (phase not stated): band gap 1.95 eV.", "Measured on AgInS2 (phase not stated): band gap 1.9 eV."], "ground_state": {"method": "r²SCAN", "program": "dft", "energy_above_hull_meV_per_atom": 44, "magnetic_order": "none"}, "notes_on_the_results": {"notes": ["Without the coupling, neither edge is a threefold level that lies clear of the other bands, so no split-off energy is given.", "The remaining notes are on the crystal's structure and ground state.", "The crystal lies 44 meV per atom above another structure of this formula, a measured one (COD 1509402) in space group I-42d."]}, "run_times": {"this_property": ["r²SCAN+SOC single point with band energies (4 atoms, 196 k-points, with a search for the band edges): 30 s on 16 vCPUs (AMD EPYC)."]}}